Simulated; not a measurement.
{"formula": "Cu3Al", "space_group": "I4/mmm", "property": "plasma frequency and Fermi velocity", "method": {"name": "r²SCAN", "program": "The DFT code and BoltzTraP2 26.3.1", "known_error": "In our tests on 28 metals, its plasma frequencies missed the measured ones by 13% in the median and were mostly too high, most of all in the magnets Fe and FeSn, at 1.7 and 2.6 times the measured."}, "notes": ["BoltzTraP2 interpolated the bands from 380 irreducible k-points. The sums over the Fermi surface are at 300 K, without spin–orbit coupling. The plasma frequency is Drude's, unscreened. All electrons are taken to have one mean free path λ, which isn't calculated. Correlations that make electrons heavier are left out."], "values": {"plasma_frequency_eV": 8.7, "rms_fermi_velocity_1e5_m_per_s": 10.6, "resistivity_times_mean_free_path_1e-16_ohm_m2": 7.22, "lowest_plasma_frequency_eV": 8.28, "highest_plasma_frequency_eV": 8.91, "resistivity_times_mean_free_path_along_best_axis_1e-16_ohm_m2": 7.16, "resistivity_times_mean_free_path_along_worst_axis_1e-16_ohm_m2": 7.34}, "structure": {"cell": {"a": 3.622, "c": 7.348}, "sites": [["Cu", "2a", 0, 0, 0], ["Cu", "4d", 0, 0.5, 0.25], ["Al", "2b", 0, 0, 0.5]], "relaxed_in": "r²SCAN", "starting_structure": "a calculated one from the Alexandria database"}, "ground_state": {"method": "r²SCAN", "program": "dft", "energy_above_hull_meV_per_atom": 2, "magnetic_order": "none"}, "notes_on_the_results": {"notes": ["The plasma frequency is 8.91 eV in the ab plane and 8.28 along c, with a root mean square of 8.70.", "The resistivity times λ is 7.16 × 10⁻¹⁶ Ω m² in the ab plane and 7.34 along c, with a harmonic mean of 7.22."]}, "run_times": {"this_property": ["r²SCAN single point with band energies, 3 runs (4 atoms, 972 k-points): from 6 s (bands at 153 k-points) to 12 s (bands at 320 k-points) on 4 vCPUs (AMD EPYC), summing to 26 s.", "BoltzTraP2, band interpolation and Boltzmann transport, 2 runs (4 atoms, 3 bands): 9 s (153 irreducible k-points) and 11 s (380 irreducible k-points) on 4 vCPUs (AMD EPYC).", "Together these used 3.1 vCPU-minutes."]}}